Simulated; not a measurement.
{"formula": "Ba2CaPo3", "space_group": "P-3m1", "property": "spin–orbit splittings at the band edges", "method": {"name": "r²SCAN with spin–orbit coupling", "program": "dft", "known_error": "In our tests on 11 semiconductors with no atom heavier than tellurium, r²SCAN's split-off energies were typically 5% under the measured ones (in Carrier and Wei, arXiv:cond-mat/0403409), while its gaps are usually too narrow, and its spin splittings have had only one test against measurement (Sakano et al., arXiv:1205.3005)."}, "notes": ["The bands, and so the gap, were made self-consistent with spin–orbit coupling, with no atom moved.", "The crystal has an inversion, which with time reversal keeps every level twofold, so no band's spins are split.", "The remaining notes are on the crystal's structure and ground state.", "Nearly all the compounds of Po from which the hull is built are copies of like elements' compounds, so a missing competing phase is likelier than usual.", "Without spin–orbit coupling, the gap in r²SCAN+rVV10 of a compound of Pb, Bi or Po can be far wider than the real one, as it is in PbTe and Bi₂Te₃.", "With spin–orbit coupling a gap in r²SCAN+rVV10 is usually too narrow, so it needn't be nearer the real one than the gap without."], "values": {"r²SCAN_gap_without_the_coupling_eV": 1.67, "r²SCAN_gap_with_the_coupling_eV": 0.96, "valence_top_at": "Γ", "conduction_bottom_at": "M", "valence_spin_splitting_meV": 0, "valence_spin_splitting_coefficient_α_eV_Å": 0, "conduction_spin_splitting_meV": 0, "conduction_spin_splitting_coefficient_α_eV_Å": 0}, "structure": {"cell": {"a": 4.898, "c": 12.031}, "sites": [["Ba", "2d", "1/3", "2/3", 0.3231], ["Ca", "1a", 0, 0, 0], ["Po", "1b", 0, 0, 0.5], ["Po", "2d", "1/3", "2/3", 0.8547]], "relaxed_in": "r²SCAN+rVV10", "starting_structure": "a guess, made by putting other elements into another crystal's structure, with its cell estimated from like compounds, by learned potentials and a fit to DFT's volumes"}, "ground_state": {"method": "r²SCAN+rVV10", "program": "dft", "energy_above_hull_meV_per_atom": 19, "magnetic_order": "none"}, "notes_on_the_results": {"notes": ["Without the coupling, the valence edge at Γ has three levels within 74 meV. With it, the second pair of levels there lies 53 meV lower than the first, and the third 1.07 eV lower. The closest fit to one threefold level has a split-off energy of 1.04 eV. That doesn't count as a value, since without the coupling another level lies 867 meV lower, and the coupling here may be strong enough to mingle the two.", "Without the coupling, the conduction edge isn't a threefold level that lies clear of the other bands, so it gets no split-off energy."]}, "run_times": {"this_property": ["r²SCAN single point, 2 runs (6 atoms): 11 s (50 k-points) and 13 s (144 k-points) on 4 vCPUs (Intel Xeon).", "r²SCAN single point with band energies, 2 runs (6 atoms, 50 k-points): 13 s (bands at 20 k-points) and 20 s (bands at 51 k-points) on 4 vCPUs (Intel Xeon).", "r²SCAN+SOC single point with band energies (6 atoms, 50 k-points, with a search for the band edges over many further k-points): 2.8 min on 16 vCPUs (Intel Xeon).", "Together these used 49 vCPU-minutes."]}}